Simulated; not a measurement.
{"formula": "Cu3Ge", "space_group": "Pmmn", "property": "surface energy and work function", "of": {"face": "(0 1 0)", "termination": "half a plane of CuGe, with 2 Cu at 1.31 Å beneath it as cut"}, "method": {"name": "r²SCAN on a slab", "program": "dft", "known_error": "In our r²SCAN tests, work functions were 0.2 eV too low on average and up to 0.7 (37 faces of 16 crystals), and five elements' mean surface energies within 21% of measurement; compounds' are untested."}, "notes": ["The surface stress is rough: in our test on one face of a metal, it went from 0.8 to 1.9 N/m with the mesh and the thickness.", "The cut leaves half of one plane on each side, and a face that ends in a whole plane can have very different values.", "The cut breaks 31.8 Cu–Cu (2.59 to 2.64 Å) and 31.8 Cu–Ge (2.56 to 2.66 Å) bonds per nm², for the two new faces together.", "The slab is bare and stoichiometric. A learned potential (PET-OMat) chose its cut and starting positions, from which r²SCAN relaxed it. A reconstruction may have been missed, and no other thickness was tried."], "structure": {"origin_choice": 2, "cell": {"a": 4.166, "b": 5.251, "c": 4.522}, "sites": [["Cu", "2a", 0.25, 0.25, 0.1644], ["Cu", "4e", 0.25, 0.0013, 0.6639], ["Ge", "2b", 0.25, 0.75, 0.1757]], "relaxed_in": "r²SCAN", "starting_structure": "a calculated one from the Materials Project", "slab": {"atoms": 48, "thickness_A": 15.8, "surface_cell": {"a": 4.17, "b": 9.04, "gamma": 90.0}}}, "values": {"surface_energy_J_per_m2": 1.26, "work_function_eV": 4.54, "tensile_surface_stress_averaged_over_directions_N_per_m": 1.1, "outer_atoms_move_out_from_slab_middle_A": {"Cu": -0.22, "Ge": -0.13}}, "measured": ["Measured on Cu3Ge (ε1, orthorhombic, Pmmn): work function 4.47 eV (film, epitaxial on c-plane sapphire, average, calibrated against HOPG, KPFM).", "Measured on Cu3Ge (ε1 (orthorhombic), Pmmn): work function 4.47 eV (film, epitaxial on c-plane sapphire, twinned, average over surface, KPFM)."], "ground_state": {"method": "r²SCAN", "program": "dft", "energy_above_hull_meV_per_atom": 15, "magnetic_order": "none"}, "notes_on_the_results": {"notes": ["Another cut of this face gives 1.29 J/m², as the mean of its two sides.", "Another cut of this face gives 1.26 J/m²."]}, "run_times": {"this_property": ["The learned potential PET-OMat, first guess at the structure, which DFT may not use (8 atoms): 11 s on 4 vCPUs (AMD EPYC).", "The learned potential PET-OMat, screening and relaxations of candidate slabs, 3 runs (at most 112 atoms): from 14 s (1 face) to 69 s (12 faces) on 16 vCPUs (AMD EPYC), summing to 1.8 min.", "r²SCAN relaxation in a fixed cell, 5 runs (cell with vacuum, 4 steps): from 1.8 min (24 atoms, 56 k-points) to 26 min (48 atoms, 36 k-points) on 16 vCPUs, summing to 49 min.", "r²SCAN single point, 9 runs: from 17 s (8 atoms, 2,112 k-points) to 13 min (48 atoms, 78 k-points, cell with vacuum) on 16 vCPUs, summing to 24 min.", "Together these used 20 vCPU-hours.", "These runs were for 5 cuts of its faces together."]}}